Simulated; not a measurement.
{"formula": "Ta2W2O11", "space_group": "C2", "property": "Bader charges", "method": {"name": "r²SCAN, with Bader's analysis of the density", "program": "our DFT code", "known_error": "In our tests on over 100 crystals, our DFT code's and VASP's mean charges of an element differed by 0.01 e in the median, and by about 0.3 e at most, in perchlorates, where our DFT code's match a calculation with all the electrons."}, "notes": ["Sites are numbered by element in the order of the structure's list, and are given only where an element's atoms differ by 0.05 e or more.", "A Bader charge is not an oxidation state: in a salt it's usually smaller, and in an alloy it also counts how the atoms share the space.", "Our own script averages the atoms' charges, and gives any maximum of the density on a bond between two like atoms of a non-metal or metalloid to those atoms.", "The values leave out spin–orbit coupling.", "The remaining notes are on the crystal's structure and ground state.", "The gap in r²SCAN is typically 20 to 30% too narrow, by our tests.", "With spin–orbit coupling a gap in r²SCAN is usually too narrow, so it needn't be nearer the real one than the gap without."], "caution": "The crystal's structure or ground state is in some doubt; see the notes after the results.", "structure": {"cell": {"a": 12.588, "b": 7.232, "c": 13.861, "beta": 114.86}, "sites": [["Ta", "4c", 0.2332, 0, 0.2717], ["Ta", "4c", 0.2492, 0.3315, 0.9613], ["W", "2a", 0, 0.1079, 0], ["W", "2b", 0, 0.5818, 0.5], ["W", "4c", 0.2296, 0.2729, 0.4878], ["O", "4c", 0.0904, 0.3635, 0.4727], ["O", "4c", 0.095, 0.2693, 0.9717], ["O", "4c", 0.0976, 0.7361, 0.4765], ["O", "4c", 0.0937, 0.9031, 0.98], ["O", "4c", 0.1058, 0.0885, 0.1491], ["O", "4c", 0.1054, 0.5605, 0.646], ["O", "4c", 0.1995, 0.8343, 0.3528], ["O", "4c", 0.2021, 0.2155, 0.3522], ["O", "4c", 0.2136, 0.5807, 0.9925], ["O", "4c", 0.2201, 0.3408, 0.8185], ["O", "4c", 0.222, 0.0346, 0.5246]], "relaxed_in": "r²SCAN", "starting_structure": "a calculated one from the Alexandria database"}, "values": {"mean_charges_e": {"Ta": 2.98, "W": 3.18, "O": -1.12}, "charges_of_unlike_sites_e": {"O1": -1.07, "O2": -1.11, "O3": -1.04, "O4": -1.15, "O5": -1.17, "O6": -1.14, "O7": -1.12, "O8": -1.08, "O9": -1.21, "O10": -1.18, "O11": -1.07}, "mean_basin_volumes_Å3": {"Ta": 10.9, "W": 8.8, "O": 16.0}}, "ground_state": {"method": "r²SCAN", "program": "our DFT code", "energy_above_hull_meV_per_atom": 111, "magnetic_order": "none"}, "notes_on_the_results": {"notes": ["The basins leave out 25% of the cell, where the density is under 0.001 electrons per bohr³.", "The remaining notes are on the crystal's structure and ground state.", "Another structure of this formula, one from OQMD in space group R-3m, lies 77 meV per atom below the crystal."]}, "run_times": {"this_property": ["Our DFT code, r²SCAN single point with Bader charges (30 atoms, 75 k-points): 32 s on 16 vCPUs (AMD EPYC)."]}}